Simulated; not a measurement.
{"formula": "RaPdO2", "space_group": "Cmcm", "property": "electric field gradients and quadrupole couplings", "method": {"name": "r²SCAN", "program": "dft", "known_error": "In our tests on 74 crystals, 83 quadrupole couplings of various elements lay typically 10% from the measured ones, and within 25% four times in five, though small ones can be far off."}, "notes": ["The gradients are for atoms at rest. Vzz is the tensor's principal value of largest size. A coupling is the size of eQVzz/h, for the isotope's tabulated quadrupole moment Q (Stone, IAEA, INDC(NDS)-0833, 2021).", "We haven't compared a gradient at Ra with measurement, so the known error doesn't cover it.", "The values leave out spin–orbit coupling.", "The remaining notes are on the crystal's structure and ground state.", "Nearly all the compounds of Ra from which the hull is built are copies of like elements' compounds, so a missing competing phase is likelier than usual."], "caution": "The crystal's structure or ground state is in some doubt; see the notes after the results.", "values": {"sites": {"Ra": {"Vzz_1e21_V_per_m2": -43.1, "asymmetry": 0.64}, "Pd": {"Vzz_1e21_V_per_m2": null}, "O": {"Vzz_1e21_V_per_m2": -11.5, "asymmetry": 0.03, "Vzz_axis": "at 86° to its shortest bond (to Pd)", "isotope": "17O", "quadrupole_coupling_size_MHz": 7.11, "highest_NQR_line_MHz": 2.13}}}, "structure": {"cell": {"a": 5.95, "b": 9.453, "c": 5.306}, "sites": [["Ra", "4c", 0, 0.3458, 0.25], ["Pd", "4a", 0, 0, 0], ["O", "8g", 0.2267, 0.083, 0.25]], "relaxed_in": "r²SCAN", "starting_structure": "a guess, made by putting other elements into another crystal's structure, with its cell estimated from like compounds, by learned potentials and a fit to DFT's volumes"}, "ground_state": {"method": "r²SCAN", "program": "dft", "energy_above_hull_meV_per_atom": 0, "magnetic_order": "none"}, "notes_on_the_results": {"notes": ["In 10²¹ V/m², Vzz comes out as −8.95 (asymmetry 0.67) at Pd. That isn't given as a value, since it's what is left of large parts that cancel, on which our codes have disagreed.", "Among the atoms of O, Vzz lies along 2 different directions.", "By Löwdin's projections, O's p orbital along the axis of Vzz holds 1.81 electrons, and the two across it 1.56 each on average. These counts move charge from anions to cations, so they compare only between sites with like neighbours, and to about 0.03 electron. In our tests such counts followed large changes of a gradient, but not always those of about 10%.", "The remaining notes are on the crystal's structure and ground state.", "In our tests on compounds of Rh, Ir, Pd, Pt or Au with oxygen or a halogen, so narrow a gap in r²SCAN was typically 45 to 65% narrower than HSE06's, which may itself be too wide."]}, "run_times": {"this_property": ["r²SCAN single point with electric field gradients (8 atoms, 256 k-points): 25 s on 4 vCPUs (Intel Xeon).", "r²SCAN single point (8 atoms, 256 k-points): 59 s on 4 vCPUs (Intel Xeon).", "Together these used 5.6 vCPU-minutes."]}}